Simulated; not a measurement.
{"formula": "In2NpBr4Cl2", "space_group": "C2/m", "property": "refractive index and optical absorption", "method": {"name": "r²SCAN+rVV10 by independent particles, moved to HSE06's gap, without excitons, local fields, phonons or spin–orbit coupling", "program": "dft", "known_error": "We have no test on magnets, and in our tests on 54 other crystals with direct gaps over 1.2 eV, it missed the refractive index measured below the gap by 3% on average."}, "notes": ["In a magnet one shift for all transitions is crude, and those within an ion's own shell, which colour many such crystals, are missing. With Np, spin–orbit coupling could lower the edge by anything from almost nothing to about 1.2 eV, and no value from this spectrum is corrected for that. If p, d or f levels of Np form a band edge, spin–orbit coupling mixes them, which can brighten a weak or forbidden transition, though not one that parity forbids, and can shrink the spread between polarisations. r²SCAN+rVV10 misplaces the f levels of Np, so the transitions from or to them are unreliable.", "Spin–orbit coupling, which is left out, splits a partly filled f shell, and may change the gap and this spectrum markedly.", "The onsets share the error of HSE06's gap. We have no test on such magnets, and in our tests on four magnetic dioxides of actinides HSE06 missed the measured gap by 0.3 eV on average.", "Coordinates of k are in the reciprocal axes of the conventional cell.", "The remaining notes are on the crystal's structure and ground state.", "A partly filled 5f shell has several states in r²SCAN, and a calculation can end in one that is up to 0.1 eV per atom above the lowest, with another gap and another ranking of the magnetic orders.", "The ground state's moments on neptunium are the spins alone, without the orbital moments that spin–orbit coupling brings. The real moments on neptunium, and their order, may be quite different, or they may vanish.", "r²SCAN puts the filled 5f levels of neptunium too high and the empty ones too low, so the real gap may be much wider than r²SCAN's, as it was by 1.5 to 2 eV in our tests of three dioxides.", "With spin–orbit coupling a gap in r²SCAN+rVV10 is usually too narrow, so it needn't be nearer the real one than the gap without.", "r²SCAN+rVV10 can choose the wrong magnetic order, or give one to a crystal that really has none."], "caution": "The crystal's structure or ground state is in some doubt; see the notes after the results.", "values": {"refractive_index_at_long_wavelengths": 2.09, "electronic_permittivity": 4.37, "refractive_index_at_589_nm": 2.2, "refractive_index_at_589_nm_by_polarisation": {"along b": 2.17, "at 28° from c": 2.17, "at 35° from a": 2.26}, "birefringence_at_long_wavelengths": 0.055, "birefringence_at_589_nm": 0.083, "abbe_number": null, "onset_of_direct_absorption_at_1_per_μm_eV": 2.6, "onset_above_band_gap_eV": 0.18, "onset_of_direct_absorption_at_10_per_μm_eV": 3.91, "direct_absorption_at_589_nm_per_μm": 0, "efficiency_of_an_ideal_solar_cell_0.5_μm_thick_by_direct_absorption_percent": 10.2}, "structure": {"cell": {"a": 12.438, "b": 7.565, "c": 6.248, "beta": 97.43}, "sites": [["In", "4i", 0.317, 0, 0.7491], ["Np", "2a", 0, 0, 0], ["Br", "8j", 0.1115, 0.2575, 0.8024], ["Cl", "4i", 0.1528, 0, 0.3182]], "relaxed_in": "r²SCAN+rVV10", "starting_structure": "a calculated one from the Alexandria database"}, "ground_state": {"method": "r²SCAN+rVV10", "program": "dft", "energy_above_hull_meV_per_atom": 118, "magnetic_order": "ferromagnetic", "kind_of_order_is_decided_in_this_method": false}, "notes_on_the_results": {"notes": ["Every transition is moved up by 1.00 eV, which makes the least direct gap 2.41 eV, as in HSE06. That is also its band gap.", "The transition across r²SCAN+rVV10's least direct gap, at the zone-boundary point k = (0.5, 0.5, −0.5), is forbidden or nearly so: its Kane energy 2|p|²/m is under 0.01 eV. The first transition at that point whose mean Kane energy is 1 eV or more lies 2.45 eV higher.", "Some polarisation reaches 1 per μm at 2.56 eV, and at 2.70 eV all of them do, a spread of 0.14 eV. The first polarisation lies nearly perpendicular to the ab plane and the last along b, 90° apart.", "Up to 9 eV, the mean ε₂, smoothed by 0.1 eV, has peaks of 1.1 at 3.3 eV, 1.4 at 4.0 eV and 7.6 at 6.9 eV.", "The mean index rises by 0.1489 from 656 to 486 nm, for an Abbe number of 8.1, which doesn't count, since the crystal absorbs at or near those wavelengths.", "Sunlight (AM1.5G) offers 7.3 mA/cm² above the band gap of 2.41 eV, of which a film 500 nm thick on a mirror, with no reflection at its front, absorbs 5.3. With only the radiative loss of a perfect absorber with that gap, a film's efficiency would be 10.2%.", "The remaining notes are on the crystal's structure and ground state.", "The crystal's relaxation moved far from the starting structure.", "The magnetic order is undecided, since the lowest states are too close to rank with confidence.", "The gap depends on the order: in r²SCAN+rVV10 and on the same k-points, another state, with opposed spins and no net moment, has a gap that is 0.10 eV wider."]}, "run_times": {"this_property": ["HSE06 single point with band energies, 2 runs (9 atoms, 36 k-points, bands at 3 k-points, spin-polarised): 3.1 to 4.1 min each on 16 vCPUs (Intel Xeon).", "PBEsol+U single point, 3 runs (9 atoms, 9 k-points, spin-polarised): 15 to 94 s each on 4 vCPUs (Intel Xeon), summing to 2.1 min.", "PBEsol+U search for the lowest filling of the orbitals (9 atoms, 9 k-points, spin-polarised, light settings): 69 s on 4 vCPUs (Intel Xeon).", "r²SCAN+rVV10 single point with independent-particle optics, 2 runs (9 atoms, 6×6×6 k-mesh, spin-polarised): 2.1 min (1 k-point for the optics, 28 empty bands) and 10 min (63 empty bands, k·p interpolation between the k-points) on 16 vCPUs (Intel Xeon).", "Together these used 5.4 vCPU-hours."]}}